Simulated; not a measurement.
{"formula": "Sr5Au2Ga", "space_group": "I4/mcm", "property": "plasma frequency and Fermi velocity", "method": {"name": "r²SCAN", "program": "The DFT code and BoltzTraP2 26.3.1", "known_error": "In our tests on 28 metals, its plasma frequencies missed the measured ones by 13% in the median and were mostly too high, most of all in the magnets Fe and FeSn, at 1.7 and 2.6 times the measured."}, "notes": ["BoltzTraP2 interpolated the bands from 301 irreducible k-points. The sums over the Fermi surface are at 300 K, without spin–orbit coupling. The plasma frequency is Drude's, unscreened. All electrons are taken to have one mean free path λ, which isn't calculated. Correlations that make electrons heavier are left out.", "These are the figures of the magnetic order that is given, and can change much with that order."], "caution": "The crystal's structure or ground state is in some doubt; see the notes after the results.", "values": {"plasma_frequency_eV": 2.21, "rms_fermi_velocity_1e5_m_per_s": 3.24, "resistivity_times_mean_free_path_1e-16_ohm_m2": 34.7, "lowest_plasma_frequency_eV": 2.05, "highest_plasma_frequency_eV": 2.28, "resistivity_times_mean_free_path_along_best_axis_1e-16_ohm_m2": 32.2, "resistivity_times_mean_free_path_along_worst_axis_1e-16_ohm_m2": 40.8, "spin_polarisation_of_current_percent": 13}, "structure": {"cell": {"a": 8.389, "c": 15.484}, "sites": [["Sr", "4c", 0, 0, 0], ["Sr", "16l", 0.1718, 0.6718, 0.1419], ["Au", "8h", 0.3764, 0.8764, 0], ["Ga", "4a", 0, 0, 0.25]], "relaxed_in": "r²SCAN", "starting_structure": "a calculated one from the Alexandria database"}, "ground_state": {"method": "r²SCAN", "program": "dft", "energy_above_hull_meV_per_atom": 12, "magnetic_order": "ferromagnetic", "kind_of_order_is_decided_in_this_method": false}, "notes_on_the_results": {"notes": ["The plasma frequency is 2.28 eV in the ab plane and 2.05 along c, with a root mean square of 2.21.", "The resistivity times λ is 32.2 × 10⁻¹⁶ Ω m² in the ab plane and 40.8 along c, with a harmonic mean of 34.7.", "The mean plasma frequency is 1.66 eV for the majority spin and 1.45 eV for the minority spin, which add in squares. In these sums the two spins have 0.35 and 0.26 states per eV and atom, with root-mean-square velocities of 3.23 and 3.25 × 10⁵ m/s. With one relaxation time, the current's spin polarisation is 13%, in favour of the majority spin.", "The remaining notes are on the crystal's structure and ground state.", "The magnetic order is undecided, since a rougher run with opposed spins, which are slight within the atomic spheres, ended near or below parallel spins and wasn't followed up. DFT often gives a metal weak moments that the real one lacks, so this one's may not be real."]}, "run_times": {"this_property": ["r²SCAN single point with band energies, 7 runs (16 atoms, 200 k-points, spin-polarised): from 46 s (bands at 105 k-points) to 3.1 min (bands at 320 k-points) on 16 vCPUs (AMD EPYC), summing to 9.9 min.", "BoltzTraP2, band interpolation and Boltzmann transport, 4 runs (16 atoms): from 4 s (16 bands, 20 irreducible k-points) to 5 s (20 bands, 301 irreducible k-points) on 4 vCPUs (AMD EPYC), summing to 17 s.", "Together these used 2.7 vCPU-hours."]}}